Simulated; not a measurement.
{"property": "capture of carriers at a defect's level", "host": "β-Ga₂O₃", "formula": "Ga2O3", "space_group": "C2/m", "defect": "S on a site of O next to a vacancy of Ga", "symbol": "S_O–v_Ga", "level": "(+2/+1)", "lies_on": "site 1 of Ga's 2 kinds (4 O at a mean 1.84 Å in the crystal) and site 3 of O's 3 kinds (3 Ga at a mean 1.87 Å in the crystal)", "method": "Every value is calculated by DFT, and not measured, in our plane-wave PAW DFT code. Each is under its method's name: the screened hybrid HSE06; DD-r²SCAN, which is r²SCAN with a share of 1/ε∞ = 0.265 of unscreened exact exchange; the middle-range hybrid HISS; or plain r²SCAN, whose gap is too narrow. The cell has 170 sites, on r²SCAN's lattice, with one mean-value k-point and smooth cutoffs centred on 510 eV (HSE06 and HISS) and 540 eV (DD-r²SCAN and r²SCAN). Each charge's start came from a search of many sites, shapes and spins in r²SCAN and HSE06, on an earlier build. HSE06 relaxed those starts. To find two states that a downhill path joins, one charge's structure is then given the other charge and relaxed. Each method relaxed both states at those spins, and followed each along the line through the minima, with closed shells kept unpolarised. Lower electronic states were searched for at both minima's structures, and not at the other points. The points take a looser SCF tolerance than the default, which moved a test's energy by under 0.2 meV. Where the carrier leaves its orbital on the defect, the difference of the two curves is extended as a straight line. Levels have Kumagai and Oba's correction (Phys. Rev. B 89, 195205), and count from that method's own band edges. The ions beyond the cell are added, as a second vibration that a point charge displaces, to the relaxation energies, Huang–Rhys factors, light, barriers and cross-sections. Cross-sections follow Alkauskas, Yan and Van de Walle (Phys. Rev. B 90, 075202), on each method's anharmonic curves. All take HSE06's electron–phonon coupling with the bands within 26 meV of the edge, uncorrected for the cell's charge, and a point charge's Sommerfeld factor at HSE06's harmonic mean mass. That analysis is by our own code. There is no spin–orbit coupling, dispersion term, vibrational entropy or narrowing of the gap by vibrations.", "lab_check": {"result": "This kind missed most of the marks that were set before it was compared with measurements. Only its levels passed. The figures are HSE06's, mostly for Si, Ge and GaN, and no gate oxide or silicon nitride was checked.", "levels": "Passed in HSE06 and DD-r²SCAN, and missed in the other two. 55 of 57 were found, and missed by 0.13 eV on average (10% of the gap), and by up to 0.67. DD-r²SCAN's missed by 0.13, HISS's by 0.18 and r²SCAN's by 0.28. Differences within a host missed by 0.14 eV, which is 90% of their mean size, though those over 0.2 eV had the right sign in 93% of pairs. The only three in oxides (Ga₂O₃ and ZnO) were all about 0.4 eV too shallow (34 to 71% of their depth). HSE06's gaps of GaN and AlN are 8% too narrow, and the other hybrids' 5 to 16% too wide. Oxides' gaps may be further off.", "relaxation_energies": "Missed. 20 were too large by 0.17 eV on average (53% of the measured mean), as an offset and not a factor, and the other hybrids' were larger still. In GaN about 0.07 eV of that comes from how the measured ones are defined. Changes within a host were good to 28%, and those over 0.1 eV had the right sign in 96% of pairs. Ten phonon energies were 37% too low, largely as they leave out the ions beyond the cell.", "light": "Missed. All 16 energies were too low, by 0.45 eV on average (17%; DD-r²SCAN's missed by 12% and HISS's by 11%) and by up to 1.3 in ZnO, though changes over 0.2 eV within a host all had the right sign. Ten widths in GaN were within 11% on average, but their order was unreliable.", "cross_sections": "Missed badly. 30 of 44 got a value. The 16 that release under three times their relaxation energy were off by a median factor of 10, and by up to 10⁵. The other 14 were off by a median factor of about 6,000, and by up to 10¹⁰ or more, nearly all too low, as were all 7 at attractive centres.", "barriers": "Missed. The cross-sections' own had a value for only 11, which missed by 0.02 eV on average, or as much as their size. Of the 16 classical barriers on the curves, 8 were under 0.1 eV, and the rest were 0.12 to 2.3 eV. So a high barrier or a small cross-section here doesn't show that the real capture is slow."}, "known_error": "A random sample, of 69 levels of 25 defects, was repeated in HSE06 in a cell about twice as large, at one k-point. In gaps over 2 eV the levels moved by 0.3% of the gap on average, the relaxation energies by 1.5% of their mean and the barriers by 5% of theirs. In narrower gaps those were 1.3%, 7% and 27%, the last mostly in a few cases. Cross-sections typically moved under twofold, but at worst by over 10⁵ (in Ge). By the later, fuller set of those repeats, about one in nine distances between the minima, and one in seven Huang–Rhys factors, moved by 10% or more. Searching 26 crossings in all coordinates changed their barriers by about 20% of their mean, and lowered 5 by over 0.1 eV. In a small cell, VASP's HSE06 repeated 172 sums of the two relaxation energies to 0.3% of their mean in the wider gaps, and to 0.5% in the narrower. In one more it ended in another electronic state, and was 55% higher. A barrier that rests on an extended curve is rough. Searching 61 defects again, with three times the random moves, found a lower state at 7 of their 183 stable charges (4%).", "definitions": "Q is the mass-weighted distance along the straight line from the higher charge's minimum (x = 0) to the lower's (x = 1). A charge's relaxation energy is its energy at the other's structure above its own minimum. Its phonon energy is from the cell's curvature along Q about that minimum, and its Huang–Rhys factor counts the phonons in its relaxation. A barrier on the curves is the least classical energy at which the two states meet, with the carrier at its band's edge. Tunnelling or a crossing off the line can make a real activation energy far lower, and a repulsive centre's field adds to it. Marcus's is (released − λ)²/4λ, for the mean relaxation energy λ, where the two are within twofold. A capture is inverted if it releases more than the final charge's relaxation energy. Light's energies are vertical ones, between the level and that band's edge. They're given where they lie in the gap and both charges keep the carrier on the defect, and don't show that it glows. A width is at half height, for a Gaussian. It takes one vibration along the line for all those in the cell, and so is narrower than they would give wherever soft and stiff ones both take part. A cross-section is for direct capture by many phonons alone, into one final structure, and is the coefficient over √(3kT/m), with the density-of-states mass. It leaves out capture through excited or hydrogen-like states, other vibrations, Auger capture and light, so a real one can be far larger. The carrier is taken to be in its band, though many oxides trap holes by themselves. A host's atom between the sites, with an empty site beside it, has sometimes just swung aside by about 1 Å, with its bonds whole. A small v is a vacancy.", "notes_with_values_in_HSE06_unless_they_name_another_method": ["In this host HSE06 traps a hole with no defect, about 0.24 eV from its band's edge. So a defect binds one only by as much as its level is deeper than that.", "Some of these results are doubtful; see the notes after them."], "band_gap_eV": {"HSE06": 4.21, "DD-r²SCAN": 5.54, "HISS": 5.39, "r²SCAN": 3.02}, "level_above_valence_band_eV": {"HSE06": 2.98, "DD-r²SCAN": 3.85, "HISS": 3.75, "r²SCAN": 2.1}, "distance_between_the_minima_u½Å": {"HSE06": 4.39, "DD-r²SCAN": 4.59, "HISS": 4.74, "r²SCAN": 4.28}, "longest_move_of_an_atom_Å": {"HSE06": 0.34, "DD-r²SCAN": 0.35, "HISS": 0.38, "r²SCAN": 0.33}, "part_of_each_relaxation_energy_from_ions_beyond_the_cell_eV": 0.3, "states": [{"charge": 2, "net_spin_μB": 1, "structure_in_HSE06": "One S lies between the sites, with 3 O at 1.48 to 1.63 Å and 1 Ga at 2.48 Å. A 4-fold site of Ga is empty, 1.43 Å from the S. A 3-fold site of O is empty, 2.29 Å from the S. The two empty sites are 1.84 Å apart.", "relaxation_energy_eV": {"HSE06": 1.57, "DD-r²SCAN": 1.72, "HISS": 1.82, "r²SCAN": 1.43}, "phonon_energy_meV": {"HSE06": 23, "DD-r²SCAN": 24, "HISS": 24, "r²SCAN": 23}, "Huang_Rhys_factor": {"HSE06": 58.0, "DD-r²SCAN": 63.0, "HISS": 66.0, "r²SCAN": 54.0}}, {"charge": 1, "net_spin_μB": 0, "structure_in_HSE06": "One S lies between the sites, with 3 O at 1.49 to 1.63 Å and 1 Ga at 2.50 Å. A 4-fold site of Ga is empty, 1.46 Å from the S. A 3-fold site of O is empty, 2.30 Å from the S. The two empty sites are 1.84 Å apart. Of the host's other atoms, these have drawn together: Ga–Ga from 3.33 to 2.59 Å.", "relaxation_is_a_rough_one_from_an_extended_curve_in": "r²SCAN", "relaxation_energy_eV": {"HSE06": 1.4, "DD-r²SCAN": 1.55, "HISS": 1.66, "r²SCAN": 1.29}, "phonon_energy_meV": {"HSE06": 28, "DD-r²SCAN": 28, "HISS": 28, "r²SCAN": 27}, "Huang_Rhys_factor": {"HSE06": 43.0, "DD-r²SCAN": 49.0, "HISS": 52.0, "r²SCAN": 40.0}}], "electron_capture": {"reaction": "S_O–v_Ga(+2) + e⁻ → S_O–v_Ga(+1)", "centre": "attractive", "energy_released_eV": {"HSE06": 1.22, "DD-r²SCAN": 1.69, "HISS": 1.64, "r²SCAN": 0.93}, "barrier_rests_on_an_extended_curve_in": "DD-r²SCAN and r²SCAN", "barrier_on_the_curves_eV": {"HSE06": 0.01, "DD-r²SCAN": 0.01, "HISS": 0.0, "r²SCAN": 0.03}, "Marcus's_barrier_eV": {"HSE06": 0.01, "DD-r²SCAN": 0.0, "HISS": 0.0, "r²SCAN": 0.03}, "emitted_light_eV": {"DD-r²SCAN": 0.14}, "absorbed_light_that_frees_the_carrier_eV": {"HSE06": 2.79, "DD-r²SCAN": 3.41, "HISS": 3.46, "r²SCAN": 2.35}, "doubts_on_the_cross_section": "A value over 1.6e-13 cm² passes what s-wave scattering allows at 300 K, so it only shows that the capture is very fast.", "direct_multiphonon_cross_section_at_300_K_cm²": {"HSE06": 2.3e-12, "DD-r²SCAN": 3e-12, "HISS": 3.4e-12, "r²SCAN": 8e-13}, "its_range_among_the_hybrids_in_decades": 0.2, "in_HSE06": {"coupling_eV_per_u½Å": 0.092, "coupling_taken_at": "S_O–v_Ga(+1)", "Sommerfeld_factor_at_300_K": 15.0, "coefficient_at_300_K_cm³_per_s": 5.2e-05, "cross_section_cm²": {"150 K": 5.3e-12, "450 K": 1.4e-12}, "its_activation_energy_near_300_K_eV": -0.03}}, "hole_capture": {"reaction": "S_O–v_Ga(+1) + h⁺ → S_O–v_Ga(+2)", "centre": "repulsive", "energy_released_eV": {"HSE06": 2.98, "DD-r²SCAN": 3.85, "HISS": 3.75, "r²SCAN": 2.1}, "barrier_rests_on_an_extended_curve_in": "HSE06 and r²SCAN", "Marcus's_barrier_eV": {"HSE06": 0.38, "DD-r²SCAN": 0.75, "HISS": 0.58, "r²SCAN": 0.1}, "emitted_light_eV": {"HSE06": 1.41, "DD-r²SCAN": 2.13, "HISS": 1.93, "r²SCAN": 0.67}, "its_width_at_0_K_eV": {"HSE06": 0.53, "DD-r²SCAN": 0.55, "HISS": 0.56, "r²SCAN": 0.51}, "absorbed_light_that_frees_the_carrier_eV": {"DD-r²SCAN": 5.4}, "doubts_on_the_cross_section": "A point charge overstates the repulsion of so heavy or weakly screened a carrier.", "direct_multiphonon_cross_section_at_300_K_cm²": {"HSE06": 2.1e-24, "DD-r²SCAN": "under 1e-24", "HISS": "under 1e-24", "r²SCAN": 7.2e-21}, "in_HSE06": {"coupling_eV_per_u½Å": 0.01, "coupling_taken_at": "S_O–v_Ga(+2)", "Sommerfeld_factor_at_300_K": 1.4e-05, "coefficient_at_300_K_cm³_per_s": 1.3e-17, "cross_section_cm²": {"150 K": "under 1e-24", "450 K": 7e-23}}}, "agreement_between_methods": {"the_level_lies": {"in the gap's upper half": "HSE06, DD-r²SCAN, HISS and r²SCAN"}, "the_lower_barrier_on_the_curves_is": {"the electron's": "HSE06, DD-r²SCAN, HISS and r²SCAN"}, "the_electron's_capture_is": {"not inverted": "HSE06, HISS and r²SCAN", "inverted": "DD-r²SCAN"}, "the_hole's_capture_is": {"inverted": "HSE06, DD-r²SCAN, HISS and r²SCAN"}, "range_of_λ_among_the_hybrids_as_percent_of_its_mean": 16}, "atoms_in_HSE06": {"orbital_that_takes_the_carrier": "By Löwdin's projections at x = 0.5 and one k-point, which can make like atoms differ, it has 36% on Ga1 (mostly s), 18% on Ga2 (mostly p), 7% on O6 (mostly p) and 6% on S1 (mostly s), and 4% on the half of the atoms that is furthest from the defect.", "bonds_and_near_distances_that_change_most_Å_from_+2_to_+1": ["Ga1–Ga2 3.227 → 2.590", "Ga2–O9 1.948 → 2.216", "Ga1–O5 1.995 → 2.212", "Ga2–O6 1.921 → 2.016", "Ga2–O8 2.053 → 2.145", "Ga2–O7 2.028 → 2.113", "O2–O4 2.895 → 2.917", "O4–O1 2.987 → 3.007"], "columns": "atom | place at x = 0, in Å from the defect's middle | move to x = 1, in Å | moments at x = 0 and 1, in μB | Bader charges likewise", "nearest_atoms": ["S1 | -1.06 -0.06 -0.35 | -0.02 -0.02 0.00 | 0.07 0.00 | 2.63 2.61", "O1 | -0.68 0.73 -1.54 | -0.04 -0.01 0.00 | 0.01 0.00 | -1.40 -1.41", "O2 | -1.34 0.74 0.90 | -0.03 0.00 -0.01 | 0.00 0.00 | -1.39 -1.39", "O3 | -2.59 -0.52 -0.66 | -0.02 -0.02 0.01 | 0.03 0.00 | -1.33 -1.33", "Ga1 | 0.21 -2.15 0.04 | 0.27 0.17 0.02 | 0.40 0.00 | 1.45 1.20", "O4 | 1.09 2.22 0.35 | 0.00 0.01 -0.01 | 0.00 0.00 | -1.31 -1.31", "Ga2 | 3.05 -0.75 0.66 | -0.33 -0.04 -0.08 | 0.13 0.00 | 1.91 1.59", "O5 | -1.32 -2.24 1.32 | 0.02 0.02 0.03 | 0.02 0.00 | -1.33 -1.33", "O6 | 3.26 -2.25 -0.51 | 0.14 -0.06 -0.03 | 0.05 0.00 | -1.33 -1.34", "O7 | 2.79 0.72 2.04 | -0.03 0.03 0.00 | 0.01 0.00 | -1.33 -1.33", "O8 | 2.79 -2.25 2.04 | 0.01 -0.08 0.04 | 0.03 0.00 | -1.34 -1.34", "O9 | 4.88 -0.75 1.33 | -0.08 0.00 0.01 | 0.00 0.00 | -1.35 -1.34"]}, "curves_in_HSE06": {"columns": "x | Q in u½Å | the cell's energy in eV above its own minimum, of S_O–v_Ga(+2) | of S_O–v_Ga(+1). Brackets mark a point that the curve leaves out, as one charge's electrons are changing their state there or before it, and a dash one that wasn't obtained.", "points": ["-1.45 | -6.36 | 2.760 | –", "-1.02 | -4.49 | 1.362 | (2.680)", "-0.68 | -2.98 | 0.609 | (2.055)", "-0.34 | -1.47 | 0.146 | (1.583)", "0.00 | 0.00 | 0.000 | 1.102", "0.25 | 1.10 | 0.078 | 0.714", "0.50 | 2.19 | 0.310 | 0.357", "0.75 | 3.29 | 0.704 | 0.100", "1.00 | 4.39 | 1.274 | 0.000", "1.31 | 5.73 | 2.242 | 0.190", "1.53 | 6.71 | (3.133) | 0.641", "1.75 | 7.68 | – | 1.449", "1.95 | 8.57 | – | 2.662"]}, "host_crystal": {"primitive_cell_Å": ["0.0000 3.0398 0.0000", "-1.3888 0.0000 5.6410", "6.1283 -1.5199 0.0022"], "supercell_matrix": [[-2, -2, -1], [-4, 1, 0], [1, -1, -2]], "nearest_image_Å": 12.6, "means_over_directions_in_r²SCAN": {"optical_permittivity": 3.78, "static_permittivity": 11.0, "mean_longitudinal_optical_phonon_meV": 80}, "masses_of_one_band_and_valley_in_HSE06": {"electron": {"density_of_states": 0.27, "harmonic_mean": 0.27}, "hole": {"density_of_states": 3.7, "harmonic_mean": 3.6}}}, "notes_on_the_results": {"notes_with_values_in_HSE06_unless_they_name_another_method": ["In S_O–v_Ga(+2), S has left its site.", "S_O–v_Ga(+2) is never the lowest charge (a negative U), by at least 0.83 eV: +3 and 0 are equal at 2.54 eV from the valence band's edge.", "The search for starts, in HSE06 or r²SCAN, met a state well under its own lowest S_O–v_Ga(+2), at this charge or another, in which the host had rearranged further or another defect had formed. That state wasn't taken as a start.", "This S_O–v_Ga(+1) lies 2.49 eV above the lowest that was found at that charge, which is no longer the defect as it's named. The level between the two charges' lowest states is at 0.50 eV from the valence band's edge.", "In S_O–v_Ga(+1), S has left its site.", "S_O–v_Ga(+1) is never the lowest charge among the forms that keep its name (a negative U), by at least 0.78 eV: +3 and 0 are equal at 2.54 eV from the valence band's edge.", "The search for starts, in HSE06 or r²SCAN, met a state well under its own lowest S_O–v_Ga(+1), at this charge or another, in which the host had rearranged further or another defect had formed. That state wasn't taken as a start."]}, "run_times": ["HSE06 relaxation and search for lower electronic states in our DFT code, 4 runs (169 atoms): 25 to 30 s each on one H100.", "HSE06 in our DFT code: both charges' relaxations, the points of both curves, and the searches for lower electronic states (169 atoms): 186 s on one H100.", "HSE06 relaxation of the perfect supercell, and band edges in the primitive cell, in our DFT code (170 atoms): 19 s on one H200.", "HSE06 electron–phonon couplings with the band edges in our DFT code (169 atoms): 165 s on one H100.", "DD-r²SCAN in our DFT code: both charges' relaxations, the points of both curves, and the searches for lower electronic states (169 atoms): 251 s on one H100.", "DD-r²SCAN relaxation of the perfect supercell, and band edges in the primitive cell, in our DFT code (170 atoms): 17 s on one H200.", "HISS in our DFT code: both charges' relaxations, the points of both curves, and the searches for lower electronic states (169 atoms): 336 s on one H100.", "HISS relaxation of the perfect supercell, and band edges in the primitive cell, in our DFT code (170 atoms): 51 s on one H200.", "r²SCAN in our DFT code: both charges' relaxations, the points of both curves, and the searches for lower electronic states (169 atoms): 1,080 s on 32 vCPUs (AMD EPYC 9755).", "r²SCAN relaxation of the perfect supercell, and band edges in the primitive cell, in our DFT code (170 atoms): 20 s on 32 vCPUs (AMD EPYC)."]}